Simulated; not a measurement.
{"property": "binding energies and charge levels of a defect pair", "host": "wurtzite AlN", "formula": "AlN", "space_group": "P6_3mc", "defect": "Y on a site of Al next to Zr on a site of Al", "symbol": "Y_Al–Zr_Al", "method": "The defects' values and the gaps are calculated by DFT, and not measured. The main ones are the hybrid HSE06's, with PBE0's and r²SCAN's beside them where those were obtained. The program is the DFT code, a plane-wave PAW code, at 420 eV, with one mean-value k-point in each supercell. In every functional the cell is held at r²SCAN's lattice, and the host's sites and the distances between them are r²SCAN's. At each charge r²SCAN relaxed many starts in the small cell (sites, bonds made or broken, spins and random moves), and the best of those in the main cell. HSE06 then relaxed the best few at the charges that might be stable, with further starts where a carrier might settle on one atom. PBE0, whose gap is wider, relaxed HSE06's lowest states again. Charged cells have Kumagai and Oba's correction (Phys. Rev. B 89, 195205), by our own code, with the static permittivity. Band edges are the perfect crystal's in the same functional, a hybrid's from a coarse mesh plus r²SCAN's change to a fine one, and they aren't shifted to the measured gap. As a check of the size, r²SCAN's lowest structures were relaxed again in the large cell. There is no spin–orbit coupling, dispersion term or vibrational energy. Each run's spin is collinear and fixed. Open shells with no net spin were tried only on dangling bonds in a covalent crystal, or where some moments had turned over by themselves. Holes on separate anions were mostly tried only with parallel spins, so their net spin is undecided.", "known_error": "Against 60 measured levels of pairs, most of them in Si and none a deep one in an oxide, this method's HSE06 missed by 0.09 eV on average and by at most 0.42, so close levels or spins may be in the wrong order, and 14 of the 60 came out metastable or at or beyond a band's edge. Against 18 measured binding energies HSE06 missed by 0.21 eV on average and by at most 0.74, nearly always binding too strongly. Other functionals' values weren't checked against measurements. Levels in wide-gap oxides and nitrides are probably less sure, since they move with the share of exact exchange. The large cell moved about 95% of r²SCAN's levels and bindings by 0.09 eV or less, though it tends to move a layered host's further. Searching 61 defects again, with three times the random moves, found a lower state in HSE06 for 5 of them, by 0.2 to 0.5 eV, and at 7 of 183 stable charges.", "definitions": "The two parts are nearest neighbours of their kinds of site, and an interstitial lies beside its partner or on an atom beside it. A binding energy is the separate parts' energy less the pair's, so it's positive where they attract. At a fixed charge the parts share it in the cheapest way that their counted states allow, which may leave a hole (h⁺) or an electron (e⁻) to the crystal. At a given Fermi level each has its own stable charge, and electrons come and go at that level. A neutral defect is the lowest of its neutral state and its charged ones with their carriers given to the crystal, at the band's edge or self-trapped. Each charge has the lowest sites, shape and spin that were found for it, so a level may join states on unlike sites. Levels are thermodynamic. Stable charges, structures and unlabelled values are HSE06's. A level at or just beyond an edge is of a localised state, and may lie inside the real gap, above all where HSE06's is too narrow. Another functional's values are for the same charges, from its own valence band, and may lie outside its own gap. They're left out where no such state was obtained in it, or its lowest isn't counted. A state isn't counted if a carrier has over 30% of its weight spread on the far half of the atoms, so shallow, hydrogen-like levels are missing, and such a donor or acceptor shows as charged across the gap. Nor is one in which the host breaks down at an extreme charge, by joining its anions with more holes than the parts bring or by further atoms leaving their sites, though most that have a milder charge's shape do count, as do most pairs with v_O at +2. Such states weren't searched in full. A state's energy is its cell's less the perfect cell's, with its electrons exchanged at the valence band's top and no reservoir for its atoms. Its nearest atoms are in Å from its middle. An atom's moment is the spin in its share of the cell, which can be a neighbour's dangling bond's. A small v is a vacancy.", "notes_with_values_in_HSE06_unless_they_name_another_method": [], "band_gap_eV": {"HSE06": 5.6, "PBE0": 6.32, "r2SCAN": 4.88}, "binding_energies": {"at_fixed_charge": [{"reaction": "Y_Al(0) + Zr_Al(+1) → Y_Al–Zr_Al(+1)", "binding_eV": {"HSE06": 0.0, "PBE0": 0.0, "r2SCAN": 0.0, "r2SCAN_in_the_large_cell": 0.02}}, {"reaction": "Y_Al(0) + Zr_Al(0) → Y_Al–Zr_Al(0)", "binding_eV": {"HSE06": 0.25, "PBE0": 0.24, "r2SCAN": 0.28, "r2SCAN_in_the_large_cell": 0.31}}, {"reaction": "Y_Al(0) + Zr_Al(-1) → Y_Al–Zr_Al(-1)", "binding_eV": {"HSE06": 0.54, "PBE0": 0.54, "r2SCAN": 0.61, "r2SCAN_in_the_large_cell": 0.65}}], "by_fermi_level_in_HSE06": [{"fermi_level": "the valence band's top", "reaction": "Y_Al(+1) + Zr_Al(+1) + e⁻ → Y_Al–Zr_Al(+1)", "binding_eV": {"HSE06": -0.12}}, {"fermi_level": "mid-gap", "reaction": "Y_Al(0) + Zr_Al(+1) → Y_Al–Zr_Al(+1)", "binding_eV": {"HSE06": 0.0}}, {"fermi_level": "the conduction band's bottom", "reaction": "Y_Al(0) + Zr_Al(-1) → Y_Al–Zr_Al(-1)", "binding_eV": {"HSE06": 0.54}}], "between_neutral_defects_in_HSE06": {"binding_eV": {"HSE06": 0.25}, "with_their_carriers_in_the_crystal": []}, "further_apart_in_r2SCAN": {"charge": 1, "about": "Some pairings beyond nearest neighbours, on the nearest pair's kinds of site, each relaxed once at its spin, with no search. A negative energy means that it's bound more strongly.", "pairings": [{"sites_apart_Å": 4.37, "energy_above_the_nearest_pair_eV": {"r2SCAN": -0.01}}, {"sites_apart_Å": 4.37, "energy_above_the_nearest_pair_eV": {"r2SCAN": 0.0}}, {"sites_apart_Å": 4.37, "energy_above_the_nearest_pair_eV": {"r2SCAN": 0.02}}]}}, "stable_charges_in_HSE06": [1, 0, -1], "charge_transition_levels": [{"transition": "(+1/0)", "above_valence_band_eV": {"HSE06": 4.35, "PBE0": 4.73, "r2SCAN": 3.79, "r2SCAN_in_the_large_cell": 3.78}, "below_conduction_band_in_HSE06_eV": 1.25}, {"transition": "(0/-1)", "above_valence_band_eV": {"HSE06": 4.95, "PBE0": 5.34, "r2SCAN": 4.33, "r2SCAN_in_the_large_cell": 4.31}, "below_conduction_band_in_HSE06_eV": 0.65}], "parts_alone": {"Y_Al": {"stable_charges_in_HSE06": [1, 0], "charge_transition_levels": [{"transition": "(+1/0)", "above_valence_band_eV": {"HSE06": 0.12, "PBE0": 0.48, "r2SCAN": -0.23, "r2SCAN_in_the_large_cell": -0.25}, "below_conduction_band_in_HSE06_eV": 5.48}], "levels_at_or_just_beyond_an_edge_in_HSE06": [{"transition": "(0/-1)", "above_valence_band_eV": {"HSE06": 5.86, "PBE0": 6.24, "r2SCAN": 5.24, "r2SCAN_in_the_large_cell": 5.26}, "below_conduction_band_in_HSE06_eV": -0.26, "below_conduction_band_in_PBE0_eV": 0.08}]}, "Zr_Al": {"stable_charges_in_HSE06": [1, 0, -1], "charge_transition_levels": [{"transition": "(+1/0)", "above_valence_band_eV": {"HSE06": 4.59, "PBE0": 4.97, "r2SCAN": 4.07, "r2SCAN_in_the_large_cell": 4.07}, "below_conduction_band_in_HSE06_eV": 1.01}, {"transition": "(0/-1)", "above_valence_band_eV": {"HSE06": 5.25, "PBE0": 5.64, "r2SCAN": 4.66, "r2SCAN_in_the_large_cell": 4.64}, "below_conduction_band_in_HSE06_eV": 0.35}]}}, "states": [{"method": "HSE06", "charge": 3, "stable_for_fermi_levels_eV": null, "net_spin_μB": 0, "structure": "One Zr lies on a 4-fold site of Al, with 4 N at 2.02 to 2.05 Å. One Y lies 0.33 Å from a 4-fold site of Al, with 5 N at 2.14 to 2.69 Å. Those two atoms are 3.35 Å apart.", "energy_eV": {"HSE06": -6960.405}, "of_which_Kumagai_Oba_correction_eV": 2.37}, {"method": "HSE06", "charge": 2, "stable_for_fermi_levels_eV": null, "net_spin_μB": 1, "structure": "One Zr lies on a 4-fold site of Al, with 4 N at 2.02 to 2.05 Å. One Y lies 0.30 Å from a 4-fold site of Al, with 5 N at 2.11 to 2.69 Å. Those two atoms are 3.33 Å apart. Its largest moments, in μB, are 0.67 on N.", "energy_eV": {"HSE06": -6961.626}, "of_which_Kumagai_Oba_correction_eV": 1.31}, {"method": "HSE06", "charge": 1, "stable_for_fermi_levels_eV": [0.0, 4.35], "net_spin_μB": 0, "structure": "One Zr lies on a 4-fold site of Al, with 5 N at 2.02 to 2.76 Å. One Y lies on a 4-fold site of Al, with 5 N at 2.15 to 3.03 Å. Those two atoms are 3.27 Å apart.", "energy_eV": {"HSE06": -6961.85}, "of_which_Kumagai_Oba_correction_eV": 0.474, "nearest_atoms": ["Zr 0.82 0.48 -1.33", "Y -0.82 -0.48 1.33", "N 2.49 -0.56 -1.81", "N 0.77 2.45 -1.80", "N 0.99 0.57 0.69", "N -0.93 -0.54 -1.70", "N -2.57 0.57 0.67", "N -0.80 -2.52 0.67", "N -0.79 -0.46 3.50"], "next_state_found": {"method": "HSE06", "higher_by_eV": {"HSE06": 0.06}, "net_spin_μB": 0, "structure": "One Y lies on a 4-fold site of Al, with 5 N at 2.13 to 2.77 Å. One Zr lies on a 4-fold site of Al, with 4 N at 2.01 to 2.04 Å. Those two atoms are 3.28 Å apart."}}, {"method": "HSE06", "charge": 0, "stable_for_fermi_levels_eV": [4.35, 4.95], "net_spin_μB": 1, "structure": "One Y lies on a 4-fold site of Al, with 5 N at 2.16 to 2.93 Å. One Zr lies on a 4-fold site of Al, with 5 N at 2.05 to 2.72 Å. Those two atoms are 3.15 Å apart. Its largest moments, in μB, are 0.52 on Zr and 0.10 on Y.", "energy_eV": {"HSE06": -6957.503}, "of_which_Kumagai_Oba_correction_eV": 0, "nearest_atoms": ["Y 0.80 0.47 1.28", "Zr -0.80 -0.47 -1.28", "N -2.48 0.62 -1.71", "N -0.71 -2.48 -1.71", "N -1.04 -0.60 0.84", "N 1.04 0.60 -1.64", "N 2.61 -0.58 0.75", "N 0.82 2.57 0.75", "N 0.81 0.47 3.51"], "next_state_found": {"method": "HSE06", "higher_by_eV": {"HSE06": 0.09}, "net_spin_μB": 1, "structure": "One Y lies on a 4-fold site of Al, with 5 N at 2.16 to 2.99 Å. One Zr lies on a 4-fold site of Al, with 4 N at 2.04 to 2.12 Å. Those two atoms are 3.10 Å apart. Its largest moments, in μB, are 0.38 on Zr and 0.20 on Y."}}, {"method": "HSE06", "charge": -1, "stable_for_fermi_levels_eV": [4.95, 5.6], "net_spin_μB": 2, "structure": "One Zr lies 0.34 Å from a 4-fold site of Al, with 5 N at 2.10 to 2.79 Å. One Y lies on a 4-fold site of Al, with 5 N at 2.18 to 2.87 Å. Those two atoms are 2.89 Å apart. Its largest moments, in μB, are 0.90 on Zr, 0.33 on Y and 0.10 on N.", "energy_eV": {"HSE06": -6952.552}, "of_which_Kumagai_Oba_correction_eV": -0.069, "nearest_atoms": ["Zr -0.79 -0.46 1.12", "Y 0.79 0.46 -1.12", "N 1.03 0.60 1.11", "N -2.59 0.58 0.80", "N -0.80 -2.55 0.80", "N 2.58 -0.62 -1.71", "N 0.77 2.56 -1.71", "N -1.08 -0.63 -1.65", "N -0.78 -0.45 3.41"], "next_state_found": {"method": "HSE06", "higher_by_eV": {"HSE06": 0.07}, "net_spin_μB": 2, "structure": "One Y lies 0.30 Å from a 4-fold site of Al, with 5 N at 2.17 to 2.89 Å. One Zr lies on a 4-fold site of Al, with 5 N at 2.10 to 2.74 Å. Those two atoms are 2.95 Å apart. Its largest moments, in μB, are 0.82 on Zr, 0.31 on Y and 0.12 on N."}}, {"method": "HSE06", "charge": -2, "stable_for_fermi_levels_eV": null, "net_spin_μB": 1, "structure": "One Y lies on a 4-fold site of Al, with 5 N at 2.19 to 2.83 Å and 1 Zr at 2.82 Å. One Zr lies 0.43 Å from a 4-fold site of Al, with 5 N at 2.10 to 2.75 Å. Those two atoms are 2.82 Å apart. Its largest moments, in μB, are 0.51 on Zr and 0.18 on Y.", "energy_eV": {"HSE06": -6946.666}, "of_which_Kumagai_Oba_correction_eV": 0.265}, {"method": "HSE06", "charge": -3, "stable_for_fermi_levels_eV": null, "net_spin_μB": 2, "structure": "One Y lies on a 4-fold site of Al, with 4 N at 2.20 to 2.26 Å. One Zr lies on a 4-fold site of Al, with 4 N at 2.05 to 2.27 Å. Those two atoms are 2.88 Å apart. Its largest moments, in μB, are 0.76 on Zr and 0.20 on Y.", "energy_eV": {"HSE06": -6940.312}, "of_which_Kumagai_Oba_correction_eV": 0.923}], "search": {"charges_tried": [-3, -2, -1, 0, 1, 2, 3], "r2SCAN_relaxations_in_the_small_cell": 393, "r2SCAN_relaxations_in_the_main_cell": 40, "HSE06_relaxations": 17}, "host_crystal": {"lattice": "relaxed in r²SCAN", "primitive_cell_Å": ["3.1066 0.0000 0.0000", "-1.5533 2.6904 0.0000", "0.0000 0.0000 4.9785"], "atoms_Å": ["Al 0.0000 1.7936 0.0010", "Al 1.5533 0.8968 2.4902", "N 0.0000 1.7936 1.9008", "N 1.5533 0.8968 4.3900"], "static_permittivity_in_r2SCAN_xx_yy_zz": [7.7, 7.7, 9.1], "supercells": {"small": {"atoms": 72, "nearest_image_Å": 9.6}, "main": {"atoms": 160, "nearest_image_Å": 12.4, "matrix": [[-4, 0, 0], [1, -2, 2], [2, 5, 0]], "k_point": [0.188, 0.145, 0.25]}, "large": {"atoms": 320, "nearest_image_Å": 15.9}}}, "run_times": ["search of many r²SCAN relaxations, four at a time, in the small cell, 10 runs (72 atoms): 343 to 977 s each on 16 vCPUs (AMD EPYC).", "r²SCAN relaxation, in the main cell, 44 runs: 24 to 251 s each on 8 vCPUs (AMD EPYC, Intel Xeon).", "HSE06 band edges, in the primitive cell (4 atoms): 8 s on 32 vCPUs (AMD EPYC).", "r²SCAN band edges, in the primitive cell, 2 runs (4 atoms): 6 to 10 s each on 32 vCPUs (AMD EPYC).", "HSE06 relaxation, in the main cell, 18 runs: 5 to 13 s each on one H100.", "r²SCAN relaxation, in the large cell: 29 s on 32 vCPUs (AMD EPYC).", "r²SCAN relaxation, in the large cell, 3 runs: 5 to 7 s each on one H100.", "PBE0 relaxation, in the main cell, 4 runs: 4 to 8 s each on one H100.", "PBE0 band edges, in the primitive cell (4 atoms): 9 s on 32 vCPUs (AMD EPYC)."]}